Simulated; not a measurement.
{"formula": "Fe4O(PO4)2", "space_group": "P2_1/c", "property": "refractive index and optical absorption", "method": {"name": "r²SCAN+U by independent particles, moved to HSE06's gap, without excitons, local fields, phonons or spin–orbit coupling", "program": "dft", "known_error": "We have no test on magnets, and in our tests on 54 other crystals with direct gaps over 1.2 eV, it missed the refractive index measured below the gap by 3% on average."}, "notes": ["In a magnet one shift for all transitions is crude, and those within an ion's own shell, which colour many such crystals, are missing.", "The onsets share the error of HSE06's gap. In our tests on 44 magnetic insulators of 3d metals, HSE06 missed the measured gap, mostly an edge of absorption, by 0.7 eV on average, and was usually too wide.", "The remaining notes are on the crystal's structure and ground state.", "In our tests on oxides, the gap in r²SCAN with a U missed measured ones by 0.5 eV on average, and was about as often too wide as too narrow.", "r²SCAN+U can choose the wrong magnetic order, or give one to a crystal that really has none."], "caution": "The crystal's structure or ground state is in some doubt; see the notes after the results.", "structure": {"cell": {"a": 6.608, "b": 11.323, "c": 9.326, "beta": 104.19}, "sites": [["Fe", "4e", 0.0271, 0.1329, 0.3189], ["Fe", "4e", 0.2698, 0.119, 0.7505], ["Fe", "4e", 0.3218, 0.6037, 0.4665], ["Fe", "4e", 0.4511, 0.5935, 0.1195], ["P", "4e", 0.2033, 0.1721, 0.075], ["P", "4e", 0.2601, 0.6285, 0.8149], ["O", "4e", 0.0059, 0.1071, 0.0845], ["O", "4e", 0.0397, 0.6689, 0.742], ["O", "4e", 0.1684, 0.2013, 0.5146], ["O", "4e", 0.2564, 0.5581, 0.2383], ["O", "4e", 0.2702, 0.5064, 0.8959], ["O", "4e", 0.3236, 0.1949, 0.2398], ["O", "4e", 0.3355, 0.0969, 0.9928], ["O", "4e", 0.3655, 0.712, 0.9433], ["O", "4e", 0.3899, 0.6179, 0.6986]], "relaxed_in": "r²SCAN+U (U = 2.5 eV on Fe)", "starting_structure": "a measured one from the Crystallography Open Database"}, "values": {"refractive_index_at_long_wavelengths": 1.8, "electronic_permittivity": 3.23, "refractive_index_at_589_nm": 1.83, "birefringence_at_long_wavelengths": 0.004, "birefringence_at_589_nm": 0.005, "abbe_number": 40, "onset_of_direct_absorption_at_1_per_μm_eV": 3.95, "onset_above_band_gap_eV": 0.77, "onset_of_direct_absorption_at_10_per_μm_eV": 5.69, "direct_absorption_at_589_nm_per_μm": 0, "efficiency_of_an_ideal_solar_cell_0.5_μm_thick_by_direct_absorption_percent": 0.3}, "ground_state": {"method": "r²SCAN+U", "program": "dft", "energy_above_hull_meV_per_atom": 5, "magnetic_order": "ferrimagnetic"}, "notes_on_the_results": {"notes": ["Every transition is moved up by 0.64 eV, which makes the least direct gap 3.18 eV, as in HSE06. That is also its band gap.", "The transition across r²SCAN+U's least direct gap, at Γ, is forbidden or nearly so: its Kane energy 2|p|²/m is under 0.01 eV. The first transition at that point whose mean Kane energy is 1 eV or more lies 2.78 eV higher.", "Direct absorption that is under 1 per μm, but can still matter in a thick piece, begins at the least direct gap of 3.18 eV.", "Some polarisation reaches 1 per μm at 3.80 eV, and at 4.09 eV all of them do, a spread of 0.29 eV. The first polarisation lies nearly perpendicular to the bc plane and the last at 37° from a, 60° apart. In between, the strongest absorption falls back to 0.78 per μm, at 3.88 eV.", "Up to 10 eV, the mean ε₂, smoothed, has a peak of 0.27 at 4.3 eV.", "Sunlight (AM1.5G) offers 1.1 mA/cm² above the band gap of 3.18 eV, of which a film 500 nm thick on a mirror, with no reflection at its front, absorbs 0.1. With only the radiative loss of a perfect absorber with that gap, a film's efficiency would be 0.3%.", "The remaining notes are on the crystal's structure and ground state.", "The lowest calculated mixture of competing phases rests on the fitted energy of Fe, with which that metal's compounds are usually off by 0.1 eV for each of its atoms, and seldom by over 0.3. Alloys and other metal-rich compounds of Fe are left out in r²SCAN+U, and one of them might lower the mixture."]}, "run_times": {"this_property": ["HSE06 single point with band energies (60 atoms, 12 k-points, bands at 6 k-points, spin-polarised): 4.2 min on 32 vCPUs (AMD EPYC).", "r²SCAN+U single point with independent-particle optics, 2 runs (60 atoms, 60 k-points, spin-polarised): 12 min (1 k-point for the optics, 167 empty bands) and 64 min (236 empty bands) on 16 vCPUs (AMD EPYC).", "Together these used 23 vCPU-hours."]}}